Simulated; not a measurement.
{"formula": "Zn2SnSe4", "space_group": "I-4", "property": "point defect", "of": {"defect": "N on Se's site"}, "method": {"name": "HSE06 supercell at one k-point, with the atoms held where r²SCAN+rVV10 left them after a search in PBEsol, and corrected for its size", "program": "VASP 6.6.1, with our DFT code for the band gap and the permittivities, and pydefect 0.10.1 for the correction", "known_error": "Only two deep acceptors' levels were checked, which were 0.06 and 0.13 eV deeper than measured; it binds localised holes less deeply than our study in r²SCAN, by up to 2 eV in the widest gaps."}, "notes": ["Charges from +1 to −1 were calculated, in a supercell of 56 atoms whose images lie 11.2 Å apart. There, at one mean-value k-point, away from Γ, VASP relaxed ten defect structures with PBEsol, and then, with r²SCAN+rVV10, the best at each charge that the defect held. A relaxation stops, often at its first step in the second functional, once it is predicted to gain under 4 meV more in the first or 8 meV in the second, and that gain is counted. One that runs out of steps may have up to 50 meV left. The size correction (after Kumagai and Oba) uses a static permittivity of 10.3 to 10.5 by axis.", "Only the nearest neighbours are listed, so longer bonds may be left out.", "The remaining notes are on the crystal's structure and ground state.", "The gap in r²SCAN+rVV10 is typically 20 to 30% too narrow, by our tests.", "With spin–orbit coupling a gap in r²SCAN+rVV10 is usually too narrow, so it needn't be nearer the real one than the gap without."], "caution": "Some of these results are doubtful; see the notes after them.", "structure": {"cell": {"a": 5.586, "c": 11.244}, "sites": [["Zn", "2a", 0, 0, 0], ["Zn", "2c", 0, 0.5, 0.25], ["Sn", "2b", 0, 0, 0.5], ["Se", "8g", 0.2277, 0.2586, 0.8634]], "relaxed_in": "r²SCAN+rVV10", "starting_structure": "a calculated one from the Alexandria database"}, "values": {"host_band_gap_eV": 1.77, "stable_charges": [0, -1], "further_charges_may_be_stable": true, "transition_levels": [{"charges": "0/-1", "above_valence_band_eV": 0.76, "below_conduction_band_eV": 1.01}]}, "ground_state": {"method": "r²SCAN+rVV10", "program": "our DFT code", "energy_above_hull_meV_per_atom": 27, "magnetic_order": "none"}, "notes_on_the_results": {"notes": ["VASP then ran HSE06 on three of the defect's structures and on the perfect cell, with the atoms held. Those are the states that were stable in r²SCAN or might become so, and the hybrid hasn't tested any other charge. The valence-band top is the perfect cell's highest level, moved by r²SCAN's step from its k-point to the true top, and the gap of 1.8 eV is HSE06's by our DFT code. These values leave out spin–orbit coupling, which narrows the ground state's gap by 0.11 eV.", "As the Fermi level rises through the gap, the defect's charge goes from 0 to −1. (0/−1) lies 0.76 eV above the valence-band top and 1.01 eV below the conduction-band bottom. No positive state was found to be stable in the gap (but no starting structure put a second hole into the first one's distortion).", "Counting from the valence-band top, the study from r²SCAN+rVV10's energies, in the same gap, has (0/−1) at 0.70 eV. That study's energy at a charge of 0 isn't plain r²SCAN's, whose self-interaction tends to spread a carrier. The trapped hole's energy is taken from its orbital, as calculated in the same structure without that carrier.", "At a charge of −1, it has 2 Zn at 1.92 Å and 1 Sn at 1.99 Å, where Se had 2 Zn at 2.46 Å and 1 Sn at 2.55 Å, and lies 0.5 Å off the site. At a charge of 0, with one unpaired electron and 82% of the atoms' spin on one N, it has 2 Zn at 1.97 Å and 1 Sn at 2.08 Å, where Se had 2 Zn at 2.46 Å and 1 Sn at 2.55 Å, and lies 0.7 Å off the site.", "With self-interaction taken out, the study in r²SCAN traps a hole 0.70 eV from the valence-band top, at a charge of 0. Methods can differ by half an eV or more on such a carrier, even on one structure.", "Another form of this crystal is 2 meV per atom lower, so this one may be unstable to a distortion that this supercell can't hold."]}, "run_times": {"this_property": ["Our DFT code, r²SCAN single point, 2 runs (7 atoms): 6 s (4×4×4 k-mesh) and 11 s (245 k-points) on 4 vCPUs (AMD EPYC).", "Our DFT code, r²SCAN single point with band energies, 3 runs (7 atoms): from 7 s (4×4×4 k-mesh, bands at 3 k-points) to 11 s (4×4×4 k-mesh, bands at 49 k-points) on 4 vCPUs (AMD EPYC), summing to 26 s.", "Our DFT code, HSE06 single point with band energies (7 atoms, 5×5×5 k-mesh, bands at 2 k-points): 86 s on 16 vCPUs (AMD EPYC).", "Our DFT code, r²SCAN DFPT Γ-point phonons, permittivity and Born charges with their ground state (7 atoms, 128 k-points, further k-points of its own for the field's response): 49 s on 16 vCPUs (AMD EPYC).", "pydefect, finite-size charge corrections, 17 runs: 2 to 4 s each on 4 vCPUs (AMD EPYC), summing to 45 s.", "Its runs, timed or not, include those on the perfect crystal, and the semilocal search for the defect's structures."]}}